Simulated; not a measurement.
{"formula": "Sr(OH)2", "space_group": "Pnma", "property": "formation and cohesive energy", "units": {"formation energy": "eV per atom", "cohesive energy": "eV per atom"}, "notes": ["These energies are for 0 K, without zero-point motion, and without spin–orbit coupling unless their method names it.", "The starting structure is a calculated one from the Materials Project, with 20 atoms in the primitive cell.", "A method without structure_from relaxed the crystal itself. Its time sums all of its runs on this crystal, with any search of magnetic orders. A method with structure_from starts from that ground state, whose runs its time leaves out, and so does one with relaxed_again_from, which then relaxes the crystal by its own method. Runs on elements and free atoms, which many crystals share, are mostly left out too. Machines differ, so like runs' times can differ severalfold. K-points are counted before symmetry."], "calculated": {"learned potentials": [{"method": "MACE-MPA-0 (a learned potential that was trained on PBE), at its own relaxed structure and not DFT's", "program": "UPET 0.3.1; MACE 0.3.16; ASE 3.30", "values": {"formation energy": -1.802}, "vCPU_hours": 0.81, "longest_run": "The learned potentials MACE-MPA-0, PET-MAD, PET-OMat and PET-OMATPES, relaxation in each (16 atoms): 2.4 min on 4 vCPUs (Intel Xeon)", "time_is_shared_with": ["PET-MAD", "PET-OMATPES", "PET-OMat"]}, {"method": "PET-MAD (a learned potential that was trained on r²SCAN), at its own relaxed structure and not DFT's", "program": "UPET 0.3.1; MACE 0.3.16; ASE 3.30", "values": {"formation energy": -1.98}, "vCPU_hours": 0.81, "longest_run": "The learned potentials MACE-MPA-0, PET-MAD, PET-OMat and PET-OMATPES, relaxation in each (16 atoms): 2.4 min on 4 vCPUs (Intel Xeon)", "time_is_shared_with": ["PET-OMATPES", "PET-OMat", "MACE-MPA-0"]}, {"method": "PET-OMat (a learned potential that was trained on PBE), at its own relaxed structure and not DFT's", "program": "UPET 0.3.1; MACE 0.3.16; ASE 3.30", "values": {"formation energy": -1.838}, "vCPU_hours": 0.81, "longest_run": "The learned potentials MACE-MPA-0, PET-MAD, PET-OMat and PET-OMATPES, relaxation in each (16 atoms): 2.4 min on 4 vCPUs (Intel Xeon)", "time_is_shared_with": ["PET-MAD", "PET-OMATPES", "MACE-MPA-0"]}, {"method": "PET-OMATPES (a learned potential that was trained on r²SCAN), at its own relaxed structure and not DFT's", "program": "UPET 0.3.1; MACE 0.3.16; ASE 3.30", "values": {"formation energy": -1.955}, "vCPU_hours": 0.81, "longest_run": "The learned potentials MACE-MPA-0, PET-MAD, PET-OMat and PET-OMATPES, relaxation in each (16 atoms): 2.4 min on 4 vCPUs (Intel Xeon)", "time_is_shared_with": ["PET-MAD", "PET-OMat", "MACE-MPA-0"]}], "the local density approximation": [{"method": "LDA", "program": "our DFT code", "notes": ["Its PAW files were made for PBE, and in tests two programs' LDA formation energies typically differed by 0.01 eV per atom, and by 0.02 in oxides."], "values": {"formation energy": -2.121}, "vCPU_hours": 0.036, "longest_run": "Our DFT code, LDA relaxation (20 atoms, 40 k-points, 9 steps): 8 s on 4 vCPUs (AMD EPYC)"}], "GGAs": [{"method": "BLYP", "program": "our DFT code", "values": {"formation energy": -1.876}, "vCPU_hours": 0.057, "longest_run": "Our DFT code, BLYP relaxation (20 atoms, 40 k-points, 9 steps): 9 s on 4 vCPUs (AMD EPYC)"}, {"method": "PBE", "program": "VASP 6.6.1", "values": {"formation energy": -1.835}}, {"method": "PBE", "program": "our DFT code", "values": {"formation energy": -1.836}, "vCPU_hours": 0.051, "longest_run": "Our DFT code, PBE relaxation (20 atoms, 40 k-points, 9 steps): 9 s on 4 vCPUs (AMD EPYC)"}, {"method": "PBEsol", "program": "our DFT code", "values": {"formation energy": -1.909}, "vCPU_hours": 0.054, "longest_run": "Our DFT code, PBEsol relaxation (20 atoms, 40 k-points, 9 steps): 8 s on 4 vCPUs (AMD EPYC)"}, {"method": "PBEsol", "program": "VASP 6.6.1", "values": {"formation energy": -1.911}}, {"method": "revPBE", "program": "our DFT code", "caution": "Some of these results are doubtful; see the notes after them.", "values": {"formation energy": -1.723}, "vCPU_hours": 0.072, "longest_run": "Our DFT code, revPBE relaxation (20 atoms, 40 k-points, 21 steps): 19 s on 4 vCPUs (AMD EPYC)", "notes_on_the_results": {"notes": ["Its relaxation moved far from the starting structure, so its bonding may differ from the real crystal's.", "Its formation energy is from fcc Sr (space group Fm-3m, ferromagnetic in revPBE, unlike the real metal), O₂ molecules and H₂ molecules."]}}, {"method": "RPBE", "program": "our DFT code", "caution": "Some of these results are doubtful; see the notes after them.", "values": {"formation energy": -1.725}, "vCPU_hours": 0.098, "longest_run": "Our DFT code, RPBE relaxation (20 atoms, 40 k-points, 19 steps): 19 s on 4 vCPUs (AMD EPYC)", "notes_on_the_results": {"notes": ["Its relaxation moved far from the starting structure, so its bonding may differ from the real crystal's.", "Its formation energy is from fcc Sr (space group Fm-3m, ferromagnetic in RPBE, unlike the real metal), O₂ molecules and H₂ molecules."]}}], "GGAs with dispersion forces": [{"method": "BEEF-vdW", "program": "VASP 6.6.1", "values": {"formation energy": -1.849}}, {"method": "optB86b-vdW", "program": "VASP 6.6.1", "values": {"formation energy": -1.936}}, {"method": "optB88-vdW", "program": "VASP 6.6.1", "values": {"formation energy": -1.981}}, {"method": "PBE+D3", "program": "our DFT code", "values": {"formation energy": -1.912}, "vCPU_hours": 0.044, "longest_run": "Our DFT code, PBE+D3 single point with band energies (20 atoms, 40 k-points, bands at 78 k-points): 10 s on 4 vCPUs (AMD EPYC)"}, {"method": "rev-vdW-DF2", "program": "VASP 6.6.1", "values": {"formation energy": -1.927}}, {"method": "revPBE+D3", "program": "our DFT code", "values": {"formation energy": -1.862}, "vCPU_hours": 0.044, "longest_run": "Our DFT code, revPBE+D3 single point with band energies (20 atoms, 40 k-points, bands at 78 k-points): 9 s on 4 vCPUs (AMD EPYC)"}, {"method": "rVV10", "program": "VASP 6.6.1", "values": {"formation energy": -1.959}}, {"method": "vdW-DF-cx", "program": "VASP 6.6.1", "values": {"formation energy": -1.896}}, {"method": "vdW-DF2", "program": "VASP 6.6.1", "values": {"formation energy": -1.99}}, {"method": "vdW-DF3-opt2", "program": "VASP 6.6.1", "values": {"formation energy": -1.957}}, {"method": "BEEF-vdW, with its ensemble's spread", "program": "VASP 6.6.1", "relaxed_again_from": "r²SCAN", "uncertainty_of_the_calculation": {"formation energy": 0.17}, "values": {"formation energy": -1.849}}], "meta-GGAs": [{"method": "LAK", "program": "VASP 6.6.1", "values": {"formation energy": -2.002}}, {"method": "MS2", "program": "VASP 6.6.1", "values": {"formation energy": -1.836}}, {"method": "revTPSS", "program": "VASP 6.6.1", "notes": ["In our tests this functional took one or more elements, which it isn't run on, to energies that seem too low by over 0.1 eV per atom. A compound could do the same."], "values": {"formation energy": -1.755}}, {"method": "r²SCAN", "program": "our DFT code", "values": {"formation energy": -1.973, "cohesive energy": 4.4}, "vCPU_hours": 0.11, "longest_run": "Our DFT code, r²SCAN single point (20 atoms, 168 k-points): 22 s on 4 vCPUs (Intel Xeon)", "notes_on_the_results": {"notes": ["Its formation energy is from fcc Sr (space group Fm-3m, ferromagnetic in r²SCAN, unlike the real metal; the moments lower it by about 8 meV per atom), O₂ molecules and H₂ molecules."]}}, {"method": "r²SCAN", "program": "VASP 6.6.1", "values": {"formation energy": -1.975, "cohesive energy": 4.39}, "notes_on_the_results": {"notes": ["Its formation energy is from fcc Sr (space group Fm-3m, ferromagnetic in r²SCAN, unlike the real metal; the moments lower it by about 8 meV per atom), O₂ molecules and H₂ molecules."]}}, {"method": "r²SCAN", "program": "ABINIT 10.8.3", "notes": ["With this program's PAW files, the formation energies of some oxides, nitrides and fluorides lay 0.04 to 0.07 eV per atom from another program's in tests."], "values": {"formation energy": -1.967}, "notes_on_the_results": {"notes": ["Its formation energy is from fcc Sr (space group Fm-3m, ferromagnetic in r²SCAN, unlike the real metal; the moments lower it by about 8 meV per atom), O₂ molecules and H₂ molecules."]}}, {"method": "r²SCAN+D3", "program": "our DFT code", "values": {"formation energy": -2.013}, "vCPU_hours": 0.079, "longest_run": "Our DFT code, r²SCAN+D3 single point with band energies (20 atoms, 40 k-points, bands at 84 k-points): 9 s on 16 vCPUs (Intel Xeon)", "notes_on_the_results": {"notes": ["Its formation energy is from fcc Sr (space group Fm-3m, ferromagnetic in r²SCAN+D3, unlike the real metal; the moments lower it by about 8 meV per atom), O₂ molecules and H₂ molecules."]}}, {"method": "r²SCAN+D4", "program": "our DFT code", "values": {"formation energy": -2.001}, "vCPU_hours": 0.061, "longest_run": "Our DFT code, r²SCAN+D4 relaxation (20 atoms, 40 k-points, 7 steps): 9 s on 4 vCPUs (AMD EPYC)", "notes_on_the_results": {"notes": ["Its formation energy is from fcc Sr (space group Fm-3m, ferromagnetic in r²SCAN+D4, unlike the real metal; the moments lower it by about 8 meV per atom), O₂ molecules and H₂ molecules."]}}, {"method": "r²SCAN+rVV10", "program": "our DFT code", "values": {"formation energy": -2.013, "cohesive energy": 4.48}, "vCPU_hours": 0.12, "longest_run": "Our DFT code, r²SCAN+rVV10 single point with band energies (20 atoms, 40 k-points, bands at 84 k-points): 9 s on 16 vCPUs (Intel Xeon)", "notes_on_the_results": {"notes": ["Its formation energy is from fcc Sr (space group Fm-3m, ferromagnetic in r²SCAN+rVV10, unlike the real metal; the moments lower it by about 8 meV per atom), O₂ molecules and H₂ molecules."]}}, {"method": "SCAN", "program": "VASP 6.6.1", "values": {"formation energy": -1.983}, "notes_on_the_results": {"notes": ["Its formation energy is from fcc Sr (space group Fm-3m, ferromagnetic in SCAN, unlike the real metal), O₂ molecules and H₂ molecules."]}}], "hybrid functionals": [{"method": "B3LYP", "program": "our DFT code", "values": {"formation energy": -1.964}, "vCPU_hours": 0.33, "longest_run": "Our DFT code, B3LYP relaxation (20 atoms, 18 k-points, 7 steps): 31 s on 16 vCPUs (Intel Xeon)"}, {"method": "HSE06", "program": "our DFT code", "values": {"formation energy": -1.89}, "vCPU_hours": 0.29, "longest_run": "Our DFT code, r²SCAN single point (20 atoms, 168 k-points): 22 s on 4 vCPUs (Intel Xeon)", "notes_on_the_results": {"notes": ["Its formation energy is from fcc Sr (space group Fm-3m, ferromagnetic in the lowest state that our search found in HSE06, unlike the real metal; the moments lower it by about 5 meV per atom), O₂ molecules and H₂ molecules."]}}, {"method": "HSE06", "program": "VASP 6.6.1", "values": {"formation energy": -1.893}}, {"method": "HSE06+D3", "program": "our DFT code", "values": {"formation energy": -1.973}, "vCPU_hours": 0.25, "longest_run": "Our DFT code, HSE06+D3 relaxation (20 atoms, 18 k-points, 5 steps): 14 s on 16 vCPUs (AMD EPYC)", "notes_on_the_results": {"notes": ["Its formation energy is from fcc Sr (space group Fm-3m, ferromagnetic in the lowest state that our search found in HSE06+D3, unlike the real metal; the moments lower it by about 5 meV per atom), O₂ molecules and H₂ molecules."]}}, {"method": "HSEsol", "program": "our DFT code", "values": {"formation energy": -1.958}, "vCPU_hours": 0.78, "longest_run": "Our DFT code, HSEsol relaxation (20 atoms, 18 k-points, 7 steps): 2.0 min on 16 vCPUs (Intel Xeon)", "notes_on_the_results": {"notes": ["Its formation energy is from fcc Sr (space group Fm-3m, ferromagnetic in the lowest state that our search found in HSEsol, unlike the real metal), O₂ molecules and H₂ molecules."]}}, {"method": "PBE0", "program": "our DFT code", "values": {"formation energy": -1.902}, "vCPU_hours": 0.29, "longest_run": "Our DFT code, PBE0 relaxation (20 atoms, 18 k-points, 6 steps): 31 s on 16 vCPUs (Intel Xeon)"}, {"method": "r²SCAN0", "program": "our DFT code", "values": {"formation energy": -1.992}, "vCPU_hours": 0.23, "longest_run": "Our DFT code, r²SCAN single point (20 atoms, 168 k-points): 22 s on 4 vCPUs (Intel Xeon)", "notes_on_the_results": {"notes": ["Its formation energy is from fcc Sr (space group Fm-3m, ferromagnetic in the lowest state that our search found in r²SCAN0, unlike the real metal), O₂ molecules and H₂ molecules."]}}, {"method": "r²SCANh", "program": "our DFT code", "values": {"formation energy": -1.981}, "vCPU_hours": 0.27, "longest_run": "Our DFT code, r²SCANh relaxation (20 atoms, 18 k-points, 5 steps): 25 s on 16 vCPUs (Intel Xeon)", "notes_on_the_results": {"notes": ["Its formation energy is from fcc Sr (space group Fm-3m, ferromagnetic in the lowest state that our search found in r²SCANh, unlike the real metal; the moments lower it by about 15 meV per atom), O₂ molecules and H₂ molecules."]}}], "the RPA": [{"method": "RPA", "program": "VASP 6.6.1", "structure_from": "r²SCAN", "uncertainty_of_the_calculation": {"formation energy": 0.03, "cohesive energy": 0.05}, "notes": ["The RPA's orbitals, r²SCAN's and not PBEsol's, were chosen here partly because they matched measured energies and volumes slightly better, in tests that may have included this crystal."], "values": {"formation energy": -1.98, "cohesive energy": 4.2}}], "quantum Monte Carlo and coupled clusters": [{"method": "AFQMC", "program": "Our DFT code; VASP 6.6.1", "structure_from": "r²SCAN", "uncertainty_of_the_calculation": {"cohesive energy": 0.08}, "notes": ["Our DFT code calculated the energy by auxiliary-field quantum Monte Carlo (AFQMC) for the structure that r²SCAN relaxed, in a supercell of 20 atoms at one k-point, with a basis made from PBEsol's orbitals. VASP carried it to the infinite crystal by the random-phase approximation (RPA) on Hartree–Fock orbitals."], "values": {"cohesive energy": 4.36}}, {"method": "diffusion Monte Carlo", "program": "QMCPACK 4.4.0; Quantum ESPRESSO 7.5", "structure_from": "r²SCAN", "uncertainty_of_the_calculation": {"cohesive energy": 0.07}, "values": {"cohesive energy": 4.39}}]}, "without_a_value": [{"methods": ["AM05 in VASP"], "why": "It ran, and gave no value of this that we count. Its report says: Elemental O couldn't be calculated in AM05, so there is no formation energy."}, {"methods": ["r²SCAN-L in VASP"], "why": "Our set-up doesn't run it."}, {"methods": ["OFR2 in VASP"], "why": "Our set-up doesn't run it."}]}